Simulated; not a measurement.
{"material": "amorphous Si₅₉B₂₉Al₇Ba₅ oxide", "nominal_atomic_percent": {"Al": 2.53, "B": 10.47, "Ba": 1.81, "O": 63.9, "Si": 21.3}, "how_its_cells_were_made": "The learned potential PET-MAD-S 1.6 cooled 6 melts of about 100 atoms (starting temperature 4100 to 4500 K) at 110 to 120 K/ps, with its pressure corrected to DFT's, to 45% of their starting temperature, and then to 300 K in a few ps. VASP, in r²SCAN+rVV10 without spin, then relaxed each glass's atoms and volume at 0 K. Springs kept the hot anions from pairing. So fast a quench leaves more disorder than a real glass has, and the composition may really crystallise or unmix.", "cell": "Number 1 of 6. One cell's values scatter about the glass's.", "atoms_in_the_cell": {"Al": 2, "B": 10, "Ba": 2, "O": 62, "Si": 21}, "structure": {"method": "A learned potential's quench, last relaxed in r²SCAN+rVV10 by our DFT code.", "cubic_cell_side_angstrom": 11.282, "positions_angstrom": {"Al": [[3.27, 9.44, 0.09], [5.41, 2.72, 1.85]], "B": [[6.21, 3.88, 4.1], [4.69, 0.32, 4.47], [8.96, 2.27, 6.91], [3.75, 6.84, 8.22], [3.41, 4.27, 8.61], [0.71, 5.24, 3.37], [11.17, 1.12, 6.82], [3.25, 8.09, 6.07], [9.97, 9.24, 3.69], [0.28, 2.91, 3.69]], "Ba": [[7.37, 4.43, 9.74], [8.55, 1.52, 1.81]], "O": [[3.03, 4.55, 0.14], [1.05, 11.04, 3.42], [10.65, 1.84, 3.58], [3.08, 7.24, 7.11], [10.99, 10.77, 9.63], [2.43, 9.67, 1.59], [5.79, 1.13, 1.22], [10.98, 8.41, 10.87], [9.63, 5.96, 7.95], [1.6, 2.64, 3.91], [0.68, 6.31, 4.18], [4.61, 7.61, 3.57], [6.66, 9.04, 4.09], [4.47, 8.69, 5.85], [6.9, 6.98, 2.46], [4.67, 3.64, 8.57], [5.83, 5.2, 4.04], [4.45, 10.39, 3.89], [8.96, 3.68, 0.34], [2.67, 1.07, 2.01], [3.71, 1.26, 4.5], [10.3, 3.97, 9.37], [3.98, 3.12, 2.71], [9.04, 8.36, 3.25], [9.77, 10.63, 3.58], [4.55, 5.81, 1.82], [3.51, 1.27, 8.22], [5.32, 5.94, 10.62], [9.91, 8.59, 8.47], [11.09, 0.33, 5.71], [6.67, 3.14, 3.03], [7.38, 9.36, 1.48], [8.83, 9.79, 10.64], [2.24, 8.64, 10.2], [0.56, 0.07, 0.82], [2.27, 3.52, 8.6], [5.53, 1.61, 9.95], [1.5, 1.4, 9.94], [0.63, 6.96, 8.91], [5.94, 0.61, 5.0], [0.43, 3.9, 0.33], [8.14, 1.68, 5.98], [6.9, 8.02, 10.37], [3.91, 11.03, 10.99], [2.19, 8.26, 5.22], [6.12, 3.3, 5.34], [6.49, 10.66, 10.7], [1.26, 6.44, 0.11], [3.39, 5.62, 8.71], [1.11, 1.35, 7.34], [4.61, 8.36, 0.2], [11.2, 7.49, 6.43], [11.11, 4.17, 3.55], [8.7, 3.53, 7.41], [4.7, 7.64, 8.83], [6.01, 1.72, 7.41], [11.27, 4.09, 6.74], [10.04, 1.59, 7.42], [10.36, 1.75, 10.88], [1.59, 5.17, 2.33], [5.56, 3.75, 0.46], [11.12, 8.81, 4.24]], "Si": [[11.01, 0.3, 4.12], [5.04, 8.95, 4.35], [1.72, 11.03, 1.94], [10.35, 3.4, 10.88], [1.03, 7.62, 10.34], [0.68, 7.67, 5.03], [0.25, 0.65, 10.62], [5.32, 7.55, 10.33], [2.96, 2.04, 3.28], [5.48, 6.38, 2.98], [10.66, 7.23, 7.92], [4.55, 5.0, 0.45], [6.52, 1.84, 5.89], [5.33, 0.44, 11.09], [1.56, 4.99, 0.72], [10.17, 4.38, 7.76], [4.9, 2.01, 8.52], [7.36, 9.4, 11.13], [7.49, 8.45, 2.82], [2.04, 1.91, 8.51], [10.17, 9.38, 9.87]]}}, "density": {"method": "The volume that VASP's r²SCAN+rVV10 gave after the learned potential's quench.", "known_error": "It was 4% from the measured density (root mean square) in 45 oxide glasses and dense films.", "g_per_cm3": 2.33}, "thermal_conductivity": {"method": "Calculated by the harmonic theory of Allen and Feldman, in r²SCAN+rVV10 without spin, by our plane-wave PAW DFT code. That relaxed the cell's atoms again at its volume, to 0.003 eV/Å, and found its force constants by perturbation theory, at 500 eV and Γ. They were interpolated to 4×4×4 wavevectors, with the long-ranged forces of the Born charges. A mode's diffusivity sums its couplings to the others by the heat flux, and we gave that sum's delta function a Gaussian's standard deviation of 1.6 meV, which is four spacings of the lower half of the modes. The modes have Bose–Einstein statistics, and the structure is frozen at every temperature. Anharmonicity, the long free paths of sound waves, any electrons' heat and a film's interfaces are left out.", "known_error": "It usually reads low, and it failed its check on films. For about 55 bulk oxide glasses at room temperature, it gave a median 0.8 of the measured value, and 0.65 to 1.1 for eight in ten. About a quarter of those were measured as diffusivities, which we multiplied by our own heat capacities. For 19 oxide and nitride films the median was 0.8 too, but that range was 0.5 to 1.6, and it predicted the changes between one laboratory's films no better than assuming none. In–Zn and In–Ga–Zn oxides read 0.45 to 0.75, and no oxide of Hf or Zr could be checked. Other temperatures are nearly unchecked, and the cold values can be much lower still, as Si₃N₄'s was at 100 K.", "at_300_k_w_per_m_k": 0.721, "along_x_y_and_z_at_300_k_w_per_m_k": [0.653, 0.819, 0.691], "by_temperature_w_per_m_k": {"100 K": 0.357, "150 K": 0.492, "200 K": 0.591, "250 K": 0.665, "300 K": 0.721, "400 K": 0.801, "500 K": 0.853, "600 K": 0.888}}, "dielectric_response": {"method": "Perturbation theory in r²SCAN+rVV10 by our DFT code, on a shifted 2×2×2 mesh, with the ions' part from the harmonic modes at Γ. One soft mode can dominate that part in a cell.", "known_error": "These weren't themselves checked against measurements. In 356 oxide cells both constants were a median 2% above those of a method in VASP, whose static constant erred by about 25% against measured oxides. That one was 1.6 to 1.8 times too high for five of nine films with much La or Zr, and only 0.4 to 0.6 of the four highest measured constants, those of Nb₂O₅, SrTa₂O₆, LaLuO₃ and a bismuth borate.", "electronic_dielectric_constant": 2.2, "static_dielectric_constant": 4.71, "mean_born_charges_e": {"Al": 2.5, "B": 2.29, "Ba": 2.55, "O": -1.62, "Si": 3.2}}, "run_times": ["r²SCAN+rVV10 relaxation, perturbation theory with a field and Allen–Feldman sums in our DFT code (97 atoms): 352 s on 16 vCPUs (AMD EPYC)."]}